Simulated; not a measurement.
{"formula": "K2NiCl5", "space_group": "I4mm", "property": "electric field gradients and quadrupole couplings", "method": {"name": "r²SCAN+U+rVV10 (U = 2.4 eV on Ni)", "program": "our DFT code", "known_error": "In our tests on 74 crystals, none a known magnet or with a U, 83 quadrupole couplings lay typically 10% from the measured ones, but small ones can be far off, and in four salts with nearly degenerate d orbitals Fe's Mössbauer splittings were mostly 1.6 to 3 times too large."}, "notes": ["The gradients are for atoms at rest. Vzz is the tensor's principal value of largest size. A coupling is the size of eQVzz/h, for the isotope's tabulated quadrupole moment Q (Stone, IAEA, INDC(NDS)-0833, 2021). A site's number counts its element's sites in the structure's order.", "The gradient at Ni is less sure than the known error says. In our repeats of gradients over 0.3 × 10²¹ V/m² that passed our other checks, our DFT code's and VASP's sizes differed by over a quarter at 17 of 48 sites of Ni and 12 of 44 of Ir, against 4% of all others.", "The gradients are those of the magnetic state, whose order, uneven filling of the orbitals or slight distortion can give a site a gradient or an asymmetry that the structure's symmetry forbids. Where it makes a site's atoms differ, the largest is given. An NQR line leaves out the hyperfine field of that order, which would split it.", "The remaining notes are on the crystal's structure and ground state.", "In our tests on five chlorides and bromides, the gap in r²SCAN with a U was up to 1.5 eV too narrow.", "r²SCAN+U+rVV10 can choose the wrong magnetic order, or give one to a crystal that really has none."], "caution": "The crystal's structure or ground state is in some doubt; see the notes after the results.", "values": {"sites": {"K": {"Vzz_1e21_V_per_m2": 0.74, "asymmetry": 0.05, "isotope": "39K", "quadrupole_coupling_size_MHz": 1.08, "highest_NQR_line_MHz": 0.538}, "Ni": {"Vzz_1e21_V_per_m2": 0.85, "asymmetry": 0.0, "isotope": "61Ni", "quadrupole_coupling_size_MHz": 3.31, "highest_NQR_line_MHz": 1.66}, "Cl1": {"Vzz_1e21_V_per_m2": 12.5, "asymmetry": 0.0, "Vzz_axis": "along c (towards a neighbouring Ni)", "isotope": "35Cl", "quadrupole_coupling_size_MHz": 24.8, "highest_NQR_line_MHz": 12.4}, "Cl2": {"Vzz_1e21_V_per_m2": 18.8, "asymmetry": 0.2, "Vzz_axis": "towards a neighbouring Ni", "isotope": "35Cl", "quadrupole_coupling_size_MHz": 37.1, "highest_NQR_line_MHz": 18.7}}}, "structure": {"cell": {"a": 6.984, "c": 8.663}, "sites": [["K", "4b", 0, 0.5, 0], ["Ni", "2a", 0, 0, 0.2201], ["Cl", "2a", 0, 0, 0.9573], ["Cl", "8c", 0.2243, 0.2243, 0.254]], "relaxed_in": "r²SCAN+U+rVV10 (U = 2.4 eV on Ni)", "starting_structure": "a calculated one from the Alexandria database"}, "ground_state": {"method": "r²SCAN+U+rVV10", "program": "our DFT code", "energy_above_hull_meV_per_atom": 88, "magnetic_order": "ferromagnetic"}, "notes_on_the_results": {"notes": ["By Löwdin's projections, Cl1's p orbital along the axis of Vzz holds 1.72 electrons, and the two across it 1.92 each on average; Cl2's p orbital along the axis of Vzz holds 1.63 electrons, and the two across it 1.95 each on average. These counts move charge from anions to cations, so they compare only between sites with like neighbours, and to about 0.03 electron. In our tests such counts followed large changes of a gradient, but not always those of about 10%.", "The remaining notes are on the crystal's structure and ground state.", "Another structure of this formula, one from Alexandria in space group P4/mmm, lies 10 meV per atom below the crystal.", "The electrons with a U may settle in several states, and this is the lowest that a search found in this cell."]}, "run_times": {"this_property": ["Our DFT code, r²SCAN+U+rVV10 single point with electric field gradients (8 atoms, 256 k-points, spin-polarised): 67 s on 4 vCPUs (Intel Xeon).", "Our DFT code, r²SCAN+U+rVV10 single point (8 atoms, 256 k-points, spin-polarised): 58 s on 4 vCPUs (Intel Xeon).", "Together these used 8.3 vCPU-minutes."]}}